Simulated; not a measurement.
{"formula": "PdPt2Au", "space_group": "R-3m", "property": "optical response and colour of a metal", "method": {"name": "r²SCAN", "program": "dft", "known_error": "In our tests on 21 metals, its reflectance near 633 nm missed the measured one by 4 percentage points in the median, but by 19 to 28 in copper, TiN and AuAl₂, and in an earlier test by 38 in VN."}, "notes": ["The spectrum is that of independent particles, without local fields or spin–orbit coupling. The free electrons' damping isn't calculated, but taken as 0.1 eV. The transitions between bands are smeared by 0.1 eV, and their lifetimes, which would smooth peaks and dips, are left out.", "A reflectance is a flat surface's at normal incidence, and the colour is that of its mirror reflection in daylight. They and ε are means over polarisations. The film is free-standing and has that mean ε, and the sunlight is AM1.5G. The sphere is far smaller than the wavelength, and a value for a range is a mean over photon energy.", "r²SCAN puts the filled d bands of Au too high, so any transitions from them begin too low, in a true metal by some tenths of an eV. These are the figures of the magnetic order that is given, and can change much with that order. The plasma energy and colour can be far off if the moments are false.", "The lowest plasmon is taken as the first energy at which ε₁ rises through zero with an ε₂ under 2, or under 5 if that zero is sharp."], "caution": "The crystal's structure or ground state is in some doubt; see the notes after the results.", "structure": {"cell": {"a": 2.792, "c": 27.94}, "sites": [["Pd", "3a", 0, 0, 0], ["Pt", "6c", 0, 0, 0.2523], ["Au", "3b", 0, 0, 0.5]], "relaxed_in": "r²SCAN", "starting_structure": "a calculated one from the Alexandria database"}, "values": {"unscreened_plasma_energy_of_free_electrons_eV": 6.56, "least_unscreened_plasma_energy_over_polarisations_eV": 5.48, "polarisation_of_plasmon_and_onset": "across c", "lowest_plasmon_eV": null, "interband_onset_eV": null, "reflectance_percent": {"450 nm": 65, "550 nm": 69, "633 nm": 72, "650 nm": 73}, "permittivity_at_633_nm": {"ε1": -17, "ε2": 19}, "interband_ε2": {"0.5 eV": 127, "0.75 eV": 66, "1 eV": 38, "1.25 eV": 29, "1.5 eV": 25, "2 eV": 18, "3 eV": 10, "5 eV": 4.8}, "plasmonic_quality_−ε1/ε2_at_633_nm": 0.85, "colour_CIELAB": {"L*": 87, "a*": 1, "b*": 3, "C*": 3}, "sunlight_absorbed_by_an_opaque_piece_percent": 25, "daylight_through_a_10_nm_film_percent": 22, "width_of_hyperbolic_range_eV": 0.0, "absorption_of_a_small_sphere_in_water_um2_per_um3": {"400 to 700 nm": 15, "700 to 1350 nm": 2.9}, "mean_interband_ε2_from_800_to_2500_nm": 50}, "ground_state": {"method": "r²SCAN", "program": "dft", "energy_above_hull_meV_per_atom": 59, "magnetic_order": "ferromagnetic", "kind_of_order_is_decided_in_this_method": false}, "notes_on_the_results": {"notes": ["The free electrons' plasma energy is 6.56 eV (7.0 across c and 5.5 along c). The plasmon is given for light polarised across c, where the crystal conducts best. That polarisation's ε₁ first rises through zero at 5.92 eV, but with an ε₂ of 4.1 that is too damped to count as a plasmon. With such a loss a zero counts only if its width is under a fifth of its energy, and this one's width is 5.22 eV. That polarisation has no plasmon up to 24 eV.", "For light polarised across c, the ε₂ of the transitions between bands is already over 1 at 0.3 eV, the lowest energy that is looked at, so no onset is given.", "The absorption of a small sphere of it in water has no strong, clear peak between 0.5 and 5 eV, but rises to 98 μm² per μm³ by 5 eV. The sphere's plasmon needs ε₁ near −3.5 and a small ε₂.", "From 5.81 eV to 5.92 eV, ε₁ is negative for one polarisation and positive for another. But to count as hyperbolic it has to be larger in size than ε₂ in both, and no such range is 0.05 eV wide. Within that stretch it comes nearest at 5.86 eV, where ε is −0.09 + 4.1i across c and 0.08 + 3.9i along c.", "The remaining notes are on the crystal's structure and ground state.", "The magnetic order is undecided, since the lowest states are too close to rank with confidence. DFT often gives a metal weak moments that the real one lacks, so this one's may not be real.", "Spin–orbit coupling takes the ground state's largest spin moment from 0.41 to 0.21 μB."]}, "run_times": {"this_property": ["r²SCAN single point with independent-particle optics (4 atoms, 3,456 k-points, 75 bands, k·p interpolation between the k-points, spin-polarised): 41 s on 16 vCPUs (AMD EPYC)."]}}